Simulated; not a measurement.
{"formula": "Sc5MgIr6", "space_group": "Immm", "property": "Bader charges", "method": {"name": "r²SCAN, with Bader's analysis of the density", "program": "our DFT code", "known_error": "In our tests on over 100 crystals, our DFT code's and VASP's mean charges of an element differed by 0.01 e in the median, and by about 0.3 e at most, in perchlorates, where our DFT code's match a calculation with all the electrons."}, "notes": ["Sites are numbered by element in the order of the structure's list, and are given only where an element's atoms differ by 0.05 e or more.", "A Bader charge is not an oxidation state: in a salt it's usually smaller, and in an alloy it also counts how the atoms share the space.", "Our own script averages the atoms' charges, and gives any maximum of the density on a bond between two like atoms of a non-metal or metalloid to those atoms.", "Electrons between the atoms, as in an electride, count as an atom's unless the density has a maximum there.", "The values leave out spin–orbit coupling."], "structure": {"cell": {"a": 4.51, "b": 6.39, "c": 13.521}, "sites": [["Sc", "2a", 0, 0, 0], ["Sc", "4i", 0, 0, 0.3374], ["Sc", "4j", 0.5, 0, 0.1672], ["Mg", "2d", 0.5, 0, 0.5], ["Ir", "4h", 0, 0.2524, 0.5], ["Ir", "8l", 0, 0.2491, 0.1673]], "relaxed_in": "r²SCAN", "starting_structure": "a calculated one from the Alexandria database"}, "values": {"mean_charges_e": {"Sc": 1.62, "Mg": 1.62, "Ir": -1.62}, "charges_of_unlike_sites_e": {"Ir1": -1.66, "Ir2": -1.61}, "mean_basin_volumes_Å3": {"Sc": 9.3, "Mg": 5.1, "Ir": 23.9}}, "ground_state": {"method": "r²SCAN", "program": "our DFT code", "energy_above_hull_meV_per_atom": 0, "magnetic_order": "none"}, "run_times": {"this_property": ["Our DFT code, r²SCAN single point with Bader charges (12 atoms, 480 k-points): 15 s on 16 vCPUs (AMD EPYC)."]}}